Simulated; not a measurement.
{"property": "core-level binding energies and their shifts (XPS)", "surface": "bare Si₀.₅Ge₀.₅(100), with buckled dimers (p(2×2))", "species": "Sn(NMe2)4 (tetrakis(dimethylamido)tin), after a reaction on the surface. It is split into C6H18N3Sn (bonded to the surface's Ge and Si) and C2H6N (bonded to the surface's Si). Within the adsorbate 1 Sn–N bond opened.", "structure_from": "r²SCAN+rVV10 in our DFT code relaxed it, after a search with a learned potential. That search was for the whole adsorbate and met this product on the way, so other products may lie lower, and the barrier to it wasn't calculated. In that functional it lies at -5.20 eV from the clean slab and the free adsorbate.", "series": ["Core levels of the products of the adsorption of the compounds M(NMe2)4 on bare Si₀.₅Ge₀.₅(100), with buckled dimers (p(2×2)), changing the central atom M", "Core levels of the products of the adsorption of Sn(NMe2)4 on the bare (100) faces of group IV, changing the crystal", "Core levels of the products of the adsorption of Sn(NMe2)4 on Si₀.₅Ge₀.₅(100), changing how the surface is ended"], "slab": "The slab was cut from the bulk crystal, with 7 atomic layers and an H-capped back. The lowest 2 layers and their H are held. Here its cell has 28 Si, 28 Ge, 40 H, Sn, 8 C and 4 N in all, on 1.22 nm², which makes 0.82 of the added species per nm². The alloy is one random arrangement, with each layer half Ge and every dimer Si–Ge, whereas Ge gathers at a real face.", "definition": "A binding energy is the energy that takes one electron out of that atom's core shell, with the other electrons relaxed and the nuclei held, as in the main line of an X-ray photoelectron spectrum (XPS). It counts from the clean face's vacuum level, with the substrate's own lines held where they are on the clean face, as spectra are aligned in practice. A measured spectrum counts from the sample's Fermi level, and so lies several eV lower, so it's the distances between the lines here, the substrate's included, that compare with one. A shift is this line less the other, so that a positive one is a higher binding energy. Its initial-state part is the change in the depth of the shell's Kohn–Sham level without a hole, and its final-state part is the rest, which is negative where the hole is better screened. Satellites, multiplets and vibrations are left out.", "method": "Plane-wave PAW DFT in VASP 6.6.1, in r²SCAN, HSE06 and PBEsol, all on that one structure, with a cutoff of 450 eV, real-space projectors, Gaussian smearing of 0.05 eV, a shifted 2×2 mesh, and the Coulomb kernel cut off across the vacuum. The PAW files are Si_GW, Ge_d, H, Sn_d, C and N_GW. Each energy is the difference of two self-consistent total energies, with and without the hole (ΔSCF). The hole is spherical and has no spin, and the rest of the core is frozen. The runs have no spin. The electron leaves the slab. Our own classical correction turns the thin slab, with a hole in every cell, into a thick solid with one hole. It treats the hole as a charge in a layered dielectric (after Komsa and Pasquarello, Phys. Rev. Lett. 110, 095505, 2013), whose permittivity is the slab's own answer to a field in r²SCAN. With a hole the bands' fillings are held, with few or no empty bands, so VASP's warnings of too few bands and of their order are expected. The energy is minimised until a step gains under 3 meV, or for at most 16 steps (twice, if those still gain over 30), in PBEsol from the ground state's orbitals, and then in each other functional from the last one's. That aims at the state which grows out of the ground state, though where the hole pulls an empty level down, electrons can drift into it. Ge's 3d shell is in the valence, so a hole in its 3p shell stands in for one in 3d. HSE06 took one point of that mesh, plus r²SCAN's change from there to the whole mesh. Charges are Bader's, from critic2, and count the hole's own. They're only a rough guide to a shift, since a hole makes its atom's basin swell, and the border between two atoms of one element moves easily. So a species' gain of Bader electrons overstates what the hole draws from the slab, most of all where its atom is bonded to the surface. A bond here is a distance within about 0.4 Å of the sum of two covalent radii.", "scale": "The calculation gives only differences, so each functional is made to match one measured line of each element, which no shift depends on: Sn 3d5/2 at 484.9 eV from the Fermi level in white tin (as given by the X-Ray Data Booklet), with HSE06 made to match r²SCAN on SnMe4 gas instead; N 1s at 405.52 eV in NH3 gas (as given by Jana and Herbert, 2023); C 1s at 290.84 eV in CH4 gas (as given by Wang and Chong, 2025); Si 2p3/2 at 107.1 eV in SiH4 gas (our estimate from the 107.3 eV that Ozaki et al., 2016 give for Si 2p, which we take for the doublet's centre); Ge 3d5/2 at 36.85 eV in GeH4 gas (our estimate from the unresolved doublet's 36.9 eV in Perry and Jolly, 1973, on a later calibration). ", "known_errors": "Our lab check was on bare and ended faces of Si, Ge, diamond and SiC, small organic molecules on Si and Ge, and bare III–V faces. r²SCAN missed 31 measured shifts between two lines of one element in one sample by 0.12 eV on average, or 25% of their mean size (HSE06 by 0.12 eV and PBEsol by 0.14 eV), and by 0.6 at most, and had the right sign in 24 of the 25 of 0.2 eV or more. It missed 6 distances between lines of unlike elements by 0.17 eV on average, or 0.06% (HSE06 by 0.16 eV and PBEsol by 0.24 eV), and by 0.3 at most. In a change of those from one species or surface to another it missed by 0.23 eV, or 25% of the changes' mean size. That met our own marks. It had no case like this one, with such a species on this sort of substrate, so these values' errors may be larger. The scale of Sn is set in a metallic crystal, and carries over to other materials less well. On such scales r²SCAN's binding energies of gases were off from measurements by -0.1 to +0.1 eV for Sn, -1.2 to -0.3 eV for Ti, -1.1 to -0.3 eV for Cr, +0.3 to +0.4 eV for Fe and +0.2 to +0.9 eV for Co (at most 0.3%), and no other element was tested. A distance between such a line and another element's has that error too, and shifts between like compounds should be surer. On the molecules by which we chose the PAW files, r²SCAN's shifts differed on average from those of all-electron PySCF, whose whole core relaxes, by 0.03 eV for Sn (1%; 5 molecules; 0.17 eV in the final-state part alone), 0.04 eV for N (1%; 8 molecules; 0.02 eV in the final-state part alone), 0.05 eV for C (1%; 10 molecules; 0.03 eV in the final-state part alone), 0.18 eV for Si (7%; 6 molecules; 0.11 eV in the final-state part alone) and 0.04 eV for Ge (1%; 5 molecules; 0.10 eV in the final-state part alone). In tests on a few insulators and semiconductors, a line moved by 0.03 eV on average and 0.16 at most with the holes twice as far apart, at the same coverage (21 holes, in PBEsol); by 0.03 eV on average and 0.10 at most with a thicker slab (9 holes, in PBEsol); by 0.01 eV on average and 0.08 at most with a finer k-mesh (15 holes, in PBEsol); by 0.03 eV on average and 0.13 at most with a cutoff of 600 eV and exact projectors (9 holes, in r²SCAN). Between our thin slabs of one compound, the distance of the substrate's own lines from each other varies by up to about 0.4 eV (0.7 in SrTiO₃). No shift of a surface species from a free molecule was checked against measurements, and such a one also has the error of the face's vacuum level. The lines are for this coverage, and include the field of the species in the other cells. In three PBEsol tests outside metals, a quarter of the coverage moved a line by 0.14 to 0.37 eV, or 14 to 27% of the species' change to the vacuum level. A line also depends on its structure: bonds 0.02 Å shorter moved one molecule's Hf 4f by 0.22 eV.", "substrate": {"about": "Its own lines are of a hole on one atom near the clean slab's middle, which is only 4 Å under its outermost atoms, moved by their initial-state shifts to the mean of that element's atoms there.", "binding_energy_eV": {"Si 2p3/2": {"r²SCAN": 104.21, "HSE06": 104.23, "PBEsol": 104.29}, "Ge 3d5/2": {"r²SCAN": 33.92, "HSE06": 33.94, "PBEsol": 33.93}}, "standard_deviation_of_those_atoms'_levels_in_r²SCAN_eV": {"Si": 0.13, "Ge": 0.08}, "electronic_permittivity_in_the_slab's_middle_in_r²SCAN": 13.6, "change_of_the_vacuum_level_from_the_clean_face's_in_r²SCAN_eV": -1.2}, "lines": [{"line": "Sn 3d5/2", "atom": "Sn1", "which_is": "Sn in C6H18N3Sn, bonded to 3 N, and to Ge of the surface", "atoms_like_it_with_itself": 1, "bond_lengths_ang": {"N": [2.03, 2.03, 2.36], "surface Ge": [2.66]}, "height_over_the_clean_face's_outermost_heavy_atom_ang": 1.8, "binding_energy_eV": {"r²SCAN": 491.33, "HSE06": 491.4, "PBEsol": 491.03}, "shifts": [{"from": "free Sn(NMe2)4's Sn bonded to 4 N", "eV": {"r²SCAN": -0.14, "HSE06": -0.18, "PBEsol": -0.3}, "initial-state_part_in_r²SCAN_eV": 1.78, "final-state_part_in_r²SCAN_eV": -1.92}], "in_r²SCAN": {"bader_charge_without_and_with_the_hole_e": [1.47, 1.57], "species'_gain_of_bader_electrons_with_the_hole": 0.49, "correction_for_the_hole's_images_already_included_eV": 2.76}}, {"line": "N 1s", "atom": "N2", "which_is": "N in C6H18N3Sn, bonded to 2 C and Sn, and to Si of the surface", "atoms_like_it_with_itself": 1, "bond_lengths_ang": {"C": [1.48, 1.48], "Sn": [2.36], "surface Si": [1.88]}, "height_over_the_clean_face's_outermost_heavy_atom_ang": 1.2, "binding_energy_eV": {"r²SCAN": 404.28, "HSE06": 404.29, "PBEsol": 404.29}, "shifts": [{"from": "free Sn(NMe2)4's N bonded to 2 C and Sn", "eV": {"r²SCAN": 0.9, "HSE06": 0.85, "PBEsol": 0.74}, "initial-state_part_in_r²SCAN_eV": 2.85, "final-state_part_in_r²SCAN_eV": -1.95}], "in_r²SCAN": {"bader_charge_without_and_with_the_hole_e": [-1.46, -1.32], "species'_gain_of_bader_electrons_with_the_hole": 0.29, "correction_for_the_hole's_images_already_included_eV": 2.69}}, {"line": "C 1s", "atom": "C3", "which_is": "C in C6H18N3Sn, bonded to 3 H and N", "atoms_like_it_with_itself": 6, "bond_lengths_ang": {"H": [1.09, 1.1, 1.11], "N": [1.44]}, "height_over_the_clean_face's_outermost_heavy_atom_ang": 1.6, "binding_energy_eV": {"r²SCAN": 290.46, "HSE06": 290.44, "PBEsol": 290.31}, "shifts": [{"from": "free Sn(NMe2)4's C bonded to 3 H and N", "eV": {"r²SCAN": -0.5, "HSE06": -0.54, "PBEsol": -0.63}, "initial-state_part_in_r²SCAN_eV": 1.29, "final-state_part_in_r²SCAN_eV": -1.79}], "in_r²SCAN": {"bader_charge_without_and_with_the_hole_e": [0.41, -0.73], "species'_gain_of_bader_electrons_with_the_hole": 0.18, "range_of_the_like_atoms'_initial-state_shifts_from_this_one_eV": [-0.11, 0.32], "correction_for_the_hole's_images_already_included_eV": 2.77}}, {"line": "N 1s", "atom": "N4", "which_is": "N in C2H6N, bonded to 2 C, and to Si of the surface", "atoms_like_it_with_itself": 1, "bond_lengths_ang": {"C": [1.45, 1.46], "surface Si": [1.74]}, "height_over_the_clean_face's_outermost_heavy_atom_ang": 1.2, "binding_energy_eV": {"r²SCAN": 403.23, "HSE06": 403.17, "PBEsol": 403.29}, "shifts": [{"from": "free Sn(NMe2)4's N bonded to 2 C and Sn", "eV": {"r²SCAN": -0.15, "HSE06": -0.27, "PBEsol": -0.26}, "initial-state_part_in_r²SCAN_eV": 1.32, "final-state_part_in_r²SCAN_eV": -1.47}], "in_r²SCAN": {"bader_charge_without_and_with_the_hole_e": [-1.55, -1.35], "species'_gain_of_bader_electrons_with_the_hole": 0.19, "correction_for_the_hole's_images_already_included_eV": 2.7}}, {"line": "N 1s", "atom": "N5", "which_is": "N in C6H18N3Sn, bonded to 2 C and Sn", "atoms_like_it_with_itself": 2, "bond_lengths_ang": {"C": [1.44, 1.45], "Sn": [2.03]}, "height_over_the_clean_face's_outermost_heavy_atom_ang": 2.4, "binding_energy_eV": {"r²SCAN": 403.13, "HSE06": 403.11, "PBEsol": 403.19}, "shifts": [{"from": "free Sn(NMe2)4's N bonded to 2 C and Sn", "eV": {"r²SCAN": -0.25, "HSE06": -0.33, "PBEsol": -0.35}, "initial-state_part_in_r²SCAN_eV": 1.39, "final-state_part_in_r²SCAN_eV": -1.64}], "in_r²SCAN": {"bader_charge_without_and_with_the_hole_e": [-1.3, -1.21], "species'_gain_of_bader_electrons_with_the_hole": 0.32, "correction_for_the_hole's_images_already_included_eV": 2.87}}, {"line": "C 1s", "atom": "C6", "which_is": "C in C2H6N, bonded to 3 H and N", "atoms_like_it_with_itself": 2, "bond_lengths_ang": {"H": [1.09, 1.1, 1.1], "N": [1.46]}, "height_over_the_clean_face's_outermost_heavy_atom_ang": 1.6, "binding_energy_eV": {"r²SCAN": 290.38, "HSE06": 290.34, "PBEsol": 290.27}, "shifts": [{"from": "free Sn(NMe2)4's C bonded to 3 H and N", "eV": {"r²SCAN": -0.59, "HSE06": -0.65, "PBEsol": -0.68}, "initial-state_part_in_r²SCAN_eV": 1.06, "final-state_part_in_r²SCAN_eV": -1.65}], "in_r²SCAN": {"bader_charge_without_and_with_the_hole_e": [0.31, -0.78], "species'_gain_of_bader_electrons_with_the_hole": 0.14, "range_of_the_like_atoms'_initial-state_shifts_from_this_one_eV": [0.0, 0.2], "correction_for_the_hole's_images_already_included_eV": 2.76}}, {"line": "Si 2p3/2", "atom": "Si7", "which_is": "surface Si bonded to Si and 2 Ge, and to N of the species", "atoms_like_it_with_itself": 1, "bond_lengths_ang": {"Si": [2.36], "Ge": [2.44, 2.51], "species N": [1.88]}, "height_over_the_clean_face's_outermost_heavy_atom_ang": -0.5, "binding_energy_eV": {"r²SCAN": 104.68, "HSE06": 104.72, "PBEsol": 104.7}, "shifts": [{"from": "the substrate's own line", "eV": {"r²SCAN": 0.47, "HSE06": 0.5, "PBEsol": 0.41}, "initial-state_part_in_r²SCAN_eV": 0.32, "final-state_part_in_r²SCAN_eV": 0.15}], "in_r²SCAN": {"bader_charge_without_and_with_the_hole_e": [0.65, -0.13], "correction_for_the_hole's_images_already_included_eV": 2.52}}, {"line": "Ge 3d5/2", "atom": "Ge8", "which_is": "surface Ge bonded to 3 Si, and to Sn of the species", "atoms_like_it_with_itself": 1, "bond_lengths_ang": {"Si": [2.41, 2.42, 2.44], "species Sn": [2.66]}, "height_over_the_clean_face's_outermost_heavy_atom_ang": -0.5, "binding_energy_eV": {"r²SCAN": 34.32, "HSE06": 34.41, "PBEsol": 34.29}, "shifts": [{"from": "the substrate's own line", "eV": {"r²SCAN": 0.4, "HSE06": 0.47, "PBEsol": 0.37}, "initial-state_part_in_r²SCAN_eV": 0.39, "final-state_part_in_r²SCAN_eV": 0.01}], "in_r²SCAN": {"bader_charge_without_and_with_the_hole_e": [-0.39, -0.93], "correction_for_the_hole's_images_already_included_eV": 2.59}}, {"line": "Si 2p3/2", "atom": "Si9", "which_is": "surface Si bonded to 3 Ge, and to N of the species", "atoms_like_it_with_itself": 1, "bond_lengths_ang": {"Ge": [2.39, 2.4, 2.44], "species N": [1.74]}, "height_over_the_clean_face's_outermost_heavy_atom_ang": -0.4, "binding_energy_eV": {"r²SCAN": 104.72, "HSE06": 104.75, "PBEsol": 104.73}, "shifts": [{"from": "the substrate's own line", "eV": {"r²SCAN": 0.51, "HSE06": 0.52, "PBEsol": 0.44}, "initial-state_part_in_r²SCAN_eV": 0.28, "final-state_part_in_r²SCAN_eV": 0.23}], "in_r²SCAN": {"bader_charge_without_and_with_the_hole_e": [1.12, 0.34], "correction_for_the_hole's_images_already_included_eV": 2.54}}], "agreement_of_the_functionals": {"shifts_whose_sign_they_agree_on": 9, "shifts_whose_sign_they_disagree_on": 0, "their_mean_span": "0.11 eV, or 26% of the shifts' mean size"}, "clean_face's_top_atoms'_binding_energies_in_r²SCAN_eV": ["Ge bonded to Si and 2 Ge, 0.0 Å deep: 33.40", "Si bonded to 3 Ge, 0.9 Å deep: 104.36", "Ge bonded to 2 Si and Ge, 0.0 Å deep: 33.38", "Ge bonded to 3 Si, 0.1 Å deep: 33.32", "Si bonded to Si and 2 Ge, 0.9 Å deep: 104.31", "Si bonded to 2 Si and Ge, 0.9 Å deep: 104.28", "Ge bonded to Si and 3 Ge, 1.5 Å deep: 33.81", "Si bonded to Si and 3 Ge, 1.6 Å deep: 104.17"], "structure": {"about": "In Å, with z along the outward normal. The atoms with lines are numbered, and the rest of the species and the slab's nearest atoms follow.", "cell_ang": [[11.067, 0.0, 0.0], [0.0, 11.067, 0.0], [0.0, 0.0, 26.0]], "atoms": ["Sn1 0.00 0.00 0.00", "N2 -1.73 -1.49 -0.61", "C3 -0.99 2.86 -0.19", "N4 3.25 -1.75 -0.52", "N5 -1.00 1.66 0.60", "C6 3.81 -3.05 -0.17", "Si7 -1.35 -2.32 -2.24", "Ge8 1.28 0.33 -2.31", "Si9 3.04 -1.36 -2.20", "C -1.98 1.69 1.67", "H -2.99 1.87 1.28", "H -1.76 2.50 2.38", "H -1.98 0.75 2.22", "H -0.25 2.81 -0.99", "H -0.77 3.75 0.41", "H -1.98 3.04 -0.68", "C 3.74 -0.70 0.36", "H 3.41 -3.83 -0.82", "H 3.54 -3.31 0.86", "H 4.91 -3.06 -0.24", "H 4.83 -0.60 0.32", "H 3.31 0.26 0.09", "H 3.46 -0.92 1.40", "C -2.05 -2.47 0.45", "C -2.89 -0.59 -0.76", "H -3.00 -2.97 0.21", "H -1.27 -3.23 0.51", "H -2.13 -1.97 1.42", "H -3.76 -1.16 -1.12", "H -2.67 0.20 -1.49", "H -3.15 -0.12 0.19", "C 0.71 0.01 2.93", "N 0.34 -0.85 1.82", "C 0.87 -2.19 1.95", "H 0.38 1.03 2.76", "H 1.80 0.01 3.10", "H 0.24 -0.35 3.86", "H 0.81 -2.74 1.02", "H 0.32 -2.75 2.72", "H 1.93 -2.18 2.25", "Si -0.57 -0.54 -3.59", "Ge 2.04 -3.15 -3.43", "Ge 4.87 -0.26 -3.31", "Si 2.16 2.32 -3.35", "Ge -3.35 -3.28 -3.25", "Ge 0.40 -4.05 -1.74", "Si -2.69 -6.63 -2.66", "Ge 5.87 1.56 -1.86", "Si -3.51 -8.65 -3.46", "Ge -4.37 -5.08 -1.79", "Si -2.03 0.99 -4.69", "Ge -0.60 -5.75 -3.29", "Ge 3.49 0.97 -4.91", "Si 0.77 -1.84 -4.99", "Ge -2.05 -4.53 -4.90"]}, "run_times": ["the ground state of a slab in VASP, in PBEsol and then r²SCAN, with its answer to a field (109 atoms): 951 s on 16 vCPUs (AMD EPYC).", "the ground state of a slab in VASP, in PBEsol and then r²SCAN and then HSE06 (109 atoms): 2,352 s on 16 vCPUs (AMD EPYC).", "a core hole of a slab in VASP, in PBEsol and then r²SCAN, 9 runs (109 atoms): 453 to 1,072 s each on 16 vCPUs (AMD EPYC, Intel Xeon).", "a core hole of a slab in VASP, in PBEsol and then r²SCAN and then HSE06, 9 runs (109 atoms): 815 to 1,834 s each on 16 vCPUs (AMD EPYC, Intel Xeon)."]}